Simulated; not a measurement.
{"formula": "NiPt3Ag2", "space_group": "P-3m1", "property": "plasma frequency and Fermi velocity", "method": {"name": "r²SCAN", "program": "The DFT code and BoltzTraP2 26.3.1", "known_error": "In our tests on 28 metals, its plasma frequencies missed the measured ones by 13% in the median and were mostly too high, most of all in the magnets Fe and FeSn, at 1.7 and 2.6 times the measured."}, "notes": ["BoltzTraP2 interpolated the bands from 683 irreducible k-points. The sums over the Fermi surface are at 300 K, without spin–orbit coupling. The plasma frequency is Drude's, unscreened. All electrons are taken to have one mean free path λ, which isn't calculated. Correlations that make electrons heavier are left out.", "These are the figures of the magnetic order that is given, and can change much with that order.", "The remaining notes are on the crystal's structure and ground state.", "r²SCAN can give a metal moments that are too large, or that the real one lacks, and can choose the wrong order."], "caution": "The crystal's structure or ground state is in some doubt; see the notes after the results.", "structure": {"cell": {"a": 2.775, "c": 13.675}, "sites": [["Ni", "1a", 0, 0, 0], ["Pt", "1b", 0, 0, 0.5], ["Pt", "2d", "1/3", "2/3", 0.1485], ["Ag", "2d", "1/3", "2/3", 0.6744]], "relaxed_in": "r²SCAN", "starting_structure": "a calculated one from the Open Quantum Materials Database"}, "values": {"plasma_frequency_eV": 6.77, "rms_fermi_velocity_1e5_m_per_s": 7.04, "resistivity_times_mean_free_path_1e-16_ohm_m2": 8.15, "lowest_plasma_frequency_eV": 5.29, "highest_plasma_frequency_eV": 7.4, "resistivity_times_mean_free_path_along_best_axis_1e-16_ohm_m2": 6.79, "resistivity_times_mean_free_path_along_worst_axis_1e-16_ohm_m2": 13.6, "spin_polarisation_of_current_percent": 8}, "ground_state": {"method": "r²SCAN", "program": "dft", "energy_above_hull_meV_per_atom": 15, "magnetic_order": "ferromagnetic", "kind_of_order_is_decided_in_this_method": false}, "notes_on_the_results": {"notes": ["The plasma frequency is 7.40 eV in the ab plane and 5.29 along c, with a root mean square of 6.77.", "The resistivity times λ is 6.79 × 10⁻¹⁶ Ω m² in the ab plane and 13.6 along c, with a harmonic mean of 8.15.", "The mean plasma frequency is 4.98 eV for the majority spin and 4.59 eV for the minority spin, which add in squares. In these sums the two spins have 0.19 and 0.35 states per eV and atom, with root-mean-square velocities of 8.75 and 5.91 × 10⁵ m/s. With one relaxation time, the current's spin polarisation is 8%, in favour of the majority spin.", "The remaining notes are on the crystal's structure and ground state.", "The magnetic order is undecided, since the lowest states are too close to rank with confidence."]}, "run_times": {"this_property": ["r²SCAN single point with band energies, 6 runs (6 atoms, 1,200 k-points, spin-polarised): from 14 s (bands at 101 k-points) to 24 s (bands at 320 k-points) on 16 vCPUs (AMD EPYC), summing to 2.0 min.", "BoltzTraP2, band interpolation and Boltzmann transport, 3 runs (6 atoms, 18 bands): from 30 s (231 irreducible k-points) to 34 s (101 irreducible k-points) on 4 vCPUs (AMD EPYC), summing to 94 s.", "Together these used 38 vCPU-minutes."]}}